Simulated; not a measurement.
{"formula": "Zr2IrZn", "space_group": "Amm2", "property": "Bader charges", "method": {"name": "r²SCAN, with Bader's analysis of the density", "program": "our DFT code", "known_error": "In our tests on over 100 crystals, our DFT code's and VASP's mean charges of an element differed by 0.01 e in the median, and by about 0.3 e at most, in perchlorates, where our DFT code's match a calculation with all the electrons."}, "notes": ["Sites are numbered by element in the order of the structure's list, and are given only where an element's atoms differ by 0.05 e or more.", "A Bader charge is not an oxidation state: in a salt it's usually smaller, and in an alloy it also counts how the atoms share the space.", "Our own script averages the atoms' charges, and gives any maximum of the density on a bond between two like atoms of a non-metal or metalloid to those atoms.", "Electrons between the atoms, as in an electride, count as an atom's unless the density has a maximum there.", "The values leave out spin–orbit coupling."], "caution": "The crystal's structure or ground state is in some doubt; see the notes after the results.", "values": {"mean_charges_e": {"Zr": 1.55, "Ir": -2.07, "Zn": -1.03}, "charges_of_unlike_sites_e": {"Zr1": 1.49, "Zr2": 1.61}, "mean_basin_volumes_Å3": {"Zr": 14.7, "Ir": 25.9, "Zn": 19.1}}, "structure": {"cell": {"a": 4.192, "b": 3.442, "c": 10.333}, "sites": [["Zr", "2a", 0, 0, 0], ["Zr", "2b", 0.5, 0, 0.288], ["Ir", "2a", 0, 0, 0.7338], ["Zn", "2b", 0.5, 0, 0.5666]], "relaxed_in": "r²SCAN", "starting_structure": "a calculated one from the Alexandria database"}, "ground_state": {"method": "r²SCAN", "program": "our DFT code", "energy_above_hull_meV_per_atom": 63, "magnetic_order": "none"}, "notes_on_the_results": {"notes": ["The remaining notes are on the crystal's structure and ground state.", "The crystal lies 63 meV per atom above another structure of this formula, one from Alexandria in space group P2_1/m."]}, "run_times": {"this_property": ["Our DFT code, r²SCAN single point with Bader charges (4 atoms, 3,000 k-points): 50 s on 4 vCPUs (Intel Xeon)."]}}